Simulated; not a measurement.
{"formula": "Cu2Zn3", "space_group": "Fdd2", "property": "electric field gradients and quadrupole couplings", "method": {"name": "r²SCAN", "program": "dft", "known_error": "In our tests on 74 crystals, 83 quadrupole couplings of various elements lay typically 10% from the measured ones, and within 25% four times in five, though small ones can be far off."}, "notes": ["The gradients are for atoms at rest. Vzz is the tensor's principal value of largest size. A coupling is the size of eQVzz/h, for the isotope's tabulated quadrupole moment Q (Stone, IAEA, INDC(NDS)-0833, 2021). A site's number counts its element's sites in the structure's order."], "caution": "Some of these results are doubtful; see the notes after them.", "structure": {"cell": {"a": 8.758, "b": 12.385, "c": 4.715}, "sites": [["Cu", "16b", 0.0267, 0.2009, 0], ["Zn", "8a", 0, 0, 0.0525], ["Zn", "16b", 0.0451, 0.1015, 0.5351]], "relaxed_in": "r²SCAN", "starting_structure": "a calculated one from the Alexandria database"}, "values": {"sites": {"Cu": {"Vzz_1e21_V_per_m2": -1.69, "asymmetry": 0.26, "Vzz_axis": "at 66° to its shortest bond (to Zn)", "isotope": "63Cu", "quadrupole_coupling_size_MHz": 9.01, "highest_NQR_line_MHz": 4.56}, "Zn1": {"Vzz_1e21_V_per_m2": -0.81, "asymmetry": 0.6, "isotope": "67Zn", "quadrupole_coupling_size_MHz": 2.38, "highest_NQR_line_MHz": 0.671}, "Zn2": {"Vzz_1e21_V_per_m2": 1.61, "asymmetry": 0.59, "isotope": "67Zn", "quadrupole_coupling_size_MHz": 4.76, "highest_NQR_line_MHz": 1.35}}}, "ground_state": {"method": "r²SCAN", "program": "dft", "energy_above_hull_meV_per_atom": 59, "magnetic_order": "none"}, "notes_on_the_results": {"notes": ["By Löwdin's projections, Cu's d orbitals hold 9.82 electrons, and dxy + dx²−y² − (dxz + dyz)/2 − dz² is 0.00, with z along the axis of Vzz. These counts move charge from anions to cations, so they compare only between sites with like neighbours, and to about 0.03 electron. A positive imbalance makes Vzz more positive, but uneven p orbitals, which aren't counted, often outweigh it.", "At Zn1 and Zn2, a coarser mesh of k-points may change the gradient by up to a quarter, or by 0.04 × 10²¹ V/m² where it is small."]}, "run_times": {"this_property": ["r²SCAN single point with electric field gradients, 2 runs (10 atoms): 24 s (1,620 k-points) and 53 s (3,600 k-points) on 16 vCPUs (AMD EPYC).", "r²SCAN single point (10 atoms, 768 k-points): 56 s on 4 vCPUs (AMD EPYC).", "Together these used 24 vCPU-minutes."]}}